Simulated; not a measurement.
{"formula": "SrCoPdGe2", "space_group": "I-4m2", "property": "altermagnetism and spin splitting", "method": {"name": "r²SCAN", "program": "dft", "known_error": "Its classing of a given order agreed with a second analysis for all 137 antiferromagnets in our tests, so it is as sure as the calculated order and structure."}, "notes": ["In the calculated order, spins are opposed in all of the Co–Co pairs at 4.25 Å and in none at 6.01 Å. The real crystal's pattern can be another.", "The remaining notes are on the crystal's structure and ground state.", "r²SCAN puts the magnetic metals Cr, Fe and Co too low in energy beside many of their compounds, so one that has been made can seem unstable, most of all where that element is among its competing phases.", "r²SCAN can give a metal moments that are too large, or that the real one lacks, and can choose the wrong order."], "structure": {"cell": {"a": 4.25, "c": 10.505}, "sites": [["Sr", "2a", 0, 0, 0], ["Co", "2c", 0, 0.5, 0.25], ["Pd", "2d", 0, 0.5, 0.75], ["Ge", "4e", 0, 0, 0.3665]], "relaxed_in": "r²SCAN", "starting_structure": "a calculated one from the Alexandria database"}, "values": {"is_altermagnet": false, "largest_spin_moment_within_a_sphere_μB": 1.58}, "ground_state": {"method": "r²SCAN", "program": "dft", "energy_above_hull_meV_per_atom": 26, "magnetic_order": "antiferromagnetic"}, "notes_on_the_results": {"notes": ["It isn't an altermagnet, since a translation takes one spin's atoms to the other's, which makes the two spins' bands the same at every k-point. None of the orders that were searched is one."]}}